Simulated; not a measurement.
{"title": "HF splitting its H–F bond, from starts over In and AsH, on bare InAs(110) (after 1 HF)", "sort": "an anion's further protonation", "process": "chemical etching, by neutral molecules or atoms in a vacuum, with no ions, light or solvent", "equation": "*AsH + HF(g) → F (on 1 In) + *AsH–H", "notation": "A star marks an atom that is bound to the rest of the solid, a dot a dangling bond, and (g) one molecule or atom in the gas. A cation is written with every halogen that touches it, shared ones included, and without its other anions, so that isn't its valence.", "surface": "bare InAs(110). The surface had already been through *In + *As + HF(g) → *In–F + *As–H. Each earlier step gave the lowest such product that a search found, whatever its barrier.", "molecules": ["HF, hydrogen fluoride"], "series": [{"series": "A molecule parts over two of the surface's atoms (the etchant: HF; the proton's relay: none; the earlier steps: 1 × HF on one anion; the atoms to which its halves are drawn: a cation and AsH)", "what_changes": "the surface and its site", "here": "bare InAs(110); In and AsH"}, {"series": "A molecule parts over two of the surface's atoms (the etchant: HX; the proton's relay: none; the surface: bare InAs(110); the earlier steps: 1 × HX on one As; the atoms to which its halves are drawn: In and AsH)", "what_changes": "the halogen X", "here": "F"}], "method": {"slab": "The slab was cut from the bulk crystal, with 5 atomic layers and a bare, relaxed back. The lowest 2 are held. For this record DFT relaxed all but the 24 held atoms of the slab's 62 (In₃₀As₃₀HF), in a periodic cell of 12.90 by 12.16 Å at 90° (1.57 nm²) that is 25 Å high. The cell's sides and the held atoms' places were set beforehand, with our DFT code, another plane-wave PAW code.", "dft": "Plane-wave PAW DFT in VASP 6.6.1, with a cutoff of 500 eV, a 2×2 mesh of k-points shifted from Γ by 0.5 and 0.5 of a step, Gaussian smearing of 0.01 eV and a dipole correction. Each gas is one molecule in a box, at the same cutoff. The PAW datasets are VASP's As_GW, As_d, F_GW_new, H_GW and In_d, whose projectors are applied in real space on slabs. Of an element's two, the one with the d shell as valence is for its atoms in the bonds that the search named, those that leave, those bound to N, O or F before the step, and a gas's. Structures were converged on r²SCAN+rVV10's own forces, to 0.03 eV/Å unless a doubt says otherwise, by our optimiser, in which a learned potential only chooses the next point. A few later relaxations took BFGS steps instead. Each energy is then a single point from a fresh start, with its total moment held at a whole number. Where a closed shell on a slab had orbitals that polarise easily, or a narrow gap, a start with opposed moments was tried too, and a triplet if that won, if the gap was narrow or, in r²SCAN+rVV10, if one atom had filled and empty levels close together. A molecule with a small gap was tried at other total moments. Other methods began from r²SCAN+rVV10's moments, and on a slab kept an open shell's total. The lowest state is given, and that search can miss a lower one. The values in HSE06-D3(BJ), rev-vdW-DF2 and RPBE are such single points on r²SCAN+rVV10's structures, and not those methods' own minima or saddles. RPBE has no dispersion term, so can put a state that dispersion binds, as it does a large adsorbed molecule, far too high. Short launches in RPBE start each run, seed its spins, and print the charges of r²SCAN+rVV10's orbitals, which they then hold still. Their energies and forces, of which VASP can warn, aren't used. HSE06's exact exchange is on VASP's coarser grid (PRECFOCK = Fast), which by an estimate puts about 1% of such cases off by 0.02 to 0.05 eV, or over 10% of a small value.", "search": "Paths were searched with the potential PET-MAD (PET-MAD-S 1.6, learned from r²SCAN without spin), with D3(BJ) added. From 3 choices of reacting atoms it relaxed 105 poses with the bonds half made, tried to climb from 11 of them to saddles, and drove the bonds from 10 other starts, and found 17 paths, repeats included. 5 of the lowest paths were then tried in DFT. The record gives one that runs downhill from the gas if there is one, and otherwise the lowest, preferring those without side reactions. Each saddle has a negative curvature in DFT, and was followed down on both sides. A lower path, or another reaction altogether, may exist. Any barrier between the gas and the path's start wasn't searched for in DFT. Beside those counts, a second search from 32 new starts, with another learned potential, offered DFT two further paths.", "zero_point_terms": "They are harmonic, from the vibrations of 10 atoms at and around the reacting bonds, with all the others held. DFT's are from central differences of 0.03 Å, which soften the turning of an X–H, so that a free H₂'s or HF's reads up to about 200i cm⁻¹. "}, "known_errors": ["This sort of step hasn't been checked against measurements. Where 17 saddles from the same search were set against experiments, mostly for small molecules on silicon and metals, r²SCAN+rVV10's energy from the gas was off by 0.38 eV on average (70% of their mean size), and too low in 16. These checks, and any counts of repeated searches, are from calculations in our DFT code, another code. The quickest 26 of 28 steps that were searched afresh in both codes had the same sort of outcome, though in one a search found only a part of the path. Their r²SCAN+rVV10 barriers and other energies differed by a mean 0.018 eV (under 2%), and by at most 0.05 eV but for two reaction energies (0.13 and 0.28 eV), whose searches probably found different products. The other 2 weren't compared.", "In a random 44 steps with a whole barrier, a harder search from another seed moved that by a mean 0.04 eV (3%), and lowered no highest saddle by over 0.05 eV, but in two it found only a barrier 0.3 or 0.5 eV (5 or 48%) higher. Of eight with a partial or stray path, it lowered one by 1.05 eV (75% of those barriers' mean). Of 11 with no barrier, it gave a saddle in one. ", "Energies are electronic ones, extrapolated to no smearing, with no zero-point, thermal or entropy terms and no spin–orbit coupling. They hold for this slab and coverage, and the slab's size wasn't varied for this case.", "A surface that earlier steps prepared may not be in its lowest form. "], "doubts": ["Some of these results are doubtful; see the notes after them."], "reacting_bonds": {"mechanism_searched": "The molecule's F is drawn towards In, but may end elsewhere. Its H goes to AsH.", "site_and_mechanism": "over two bonded atoms", "bonds_to_form": ["As55–H64"], "bonds_to_break": ["F63–H64"], "pairs_that_the_search_drew_together": ["In49–F63"], "bonds_free_to_break_or_stay": ["In49–As55"]}, "outcome": "One saddle was found on the path. The path's end is barely a minimum, and would hardly last. ", "values": [{"quantity": "barrier, for a later part of the step", "definition": "The energy of the saddle less that of the adsorbed complex. The path itself starts 0.98 eV above the latter, and no barrier between those two was calculated.", "eV": {"r²SCAN+rVV10": 1.17, "HSE06-D3(BJ)": 1.32, "rev-vdW-DF2": 1.14, "RPBE": 1.15}, "agreement": "The slab's 3 methods with dispersion span 0.18 eV, or 15% of r²SCAN+rVV10's value.", "zero_point_term_to_add_eV": {"r²SCAN+rVV10": -0.07}}, {"quantity": "saddle's energy from the gas, for a later part of the step", "definition": "The energy of the saddle less that of the reactants apart. It's negative where the saddle lies below the gas's level.", "eV": {"r²SCAN+rVV10": -0.03, "HSE06-D3(BJ)": 0.24, "rev-vdW-DF2": 0.09, "RPBE": 0.49}, "agreement": "The slab's 3 methods with dispersion lie on both sides of zero, and span 0.27 eV.", "zero_point_term_to_add_eV": {"r²SCAN+rVV10": -0.04}}, {"quantity": "reverse barrier, for a part of the step", "definition": "The energy of the saddle less that of the path's end.", "eV": {"r²SCAN+rVV10": 0.03, "HSE06-D3(BJ)": 0.05, "rev-vdW-DF2": 0.03, "RPBE": 0.06}, "agreement": "The slab's 3 methods with dispersion span 0.02 eV.", "zero_point_term_to_add_eV": {"r²SCAN+rVV10": -0.04}}, {"quantity": "adsorption energy", "definition": "The energy of the adsorbed complex less that of the reactants apart. It's negative where the gas binds, before it reacts. Only places near the reacting sites were searched.", "eV": {"r²SCAN+rVV10": -1.2, "HSE06-D3(BJ)": -1.08, "rev-vdW-DF2": -1.05, "RPBE": -0.67}, "agreement": "The slab's 3 methods with dispersion agree on the sign, and span 0.15 eV, or 12% of r²SCAN+rVV10's value. RPBE, without dispersion, has the same sign as r²SCAN+rVV10.", "zero_point_term_to_add_eV": {"r²SCAN+rVV10": 0.02}}, {"quantity": "reaction energy", "definition": "The energy of the path's end less that of the reactants apart. It's negative where the step releases energy. The product is the minimum in which this path ends, and may not be the lowest.", "eV": {"r²SCAN+rVV10": -0.06, "HSE06-D3(BJ)": 0.2, "rev-vdW-DF2": 0.06, "RPBE": 0.43}, "agreement": "The slab's 3 methods with dispersion disagree on the sign, and span 0.26 eV. RPBE, without dispersion, has the opposite sign to r²SCAN+rVV10.", "zero_point_term_to_add_eV": {"r²SCAN+rVV10": 0.0}}, {"quantity": "reaction energy to the lowest product found", "definition": "The energy of the same bond's splitting, to the lowest product found, which a later test on this surface had reached, and DFT relaxed again here. No path to that product was calculated. This case's series take this value. Its route or site: over two bonded atoms. In it In51 is bonded to F63, As57, As45 and As55; As55 is bonded to H64, H62, In49 and In51; F63 is bonded to In51 and In40; H64 is bonded to As55. The lowest product also has In40–F61 formed, and In40–As55 parted, which its energy includes.", "eV": {"r²SCAN+rVV10": -1.19, "HSE06-D3(BJ)": -0.75, "rev-vdW-DF2": -0.91, "RPBE": -0.44}, "agreement": "The slab's 3 methods with dispersion agree on the sign, and span 0.44 eV, or 37% of r²SCAN+rVV10's value. RPBE, without dispersion, has the same sign as r²SCAN+rVV10."}], "states": {"about": "All of these are r²SCAN+rVV10's, unless a key names another method. An atom's number is its place in the cell, and a bonded neighbour is any atom within about 1.3 times the sum of the covalent radii, which at a saddle can be a mere contact. Energies count from the surface before the step, with any arriving gas far away. An imaginary wavenumber is from DFT's curvature along a direction that the optimiser's model gave, so its size is roughly a lower limit. Stiff vibrations are the harmonic ones above 1300 cm⁻¹, of the atoms around the reacting bonds alone. A slab's gap and edges are those of the whole thin slab at its k-points, surface states and underside included, so they aren't the material's own. Those points omit Γ, so they can overstate even the slab's gap, and serve only to compare states. Where a molecule has no bound empty level, its LUMO is a state of its box. The dipole is the whole cell's, and is positive where its positive end is on top. Bader's charges are from VASP's smooth valence density, in basins that critic2 found, and in tests lay up to 0.23 e from those of our DFT code (about 6% of Si's, and 10% of H's). ", "in_order": [{"state": "the surface before the step", "is": "a minimum", "lengths_Å": {"In49–As55": 2.73}, "stiff_vibrations_per_cm": [2182], "bonded_neighbours_Å": {"In49": "F61 1.99, As59 2.61, As43 2.63, As55 2.73", "As55": "H62 1.51, In51 2.63, In40 2.66, In49 2.73"}, "bader_charges_e": {"In49": 1.12, "As55": -0.34}, "gap_eV": {"r²SCAN+rVV10": 1.72, "HSE06-D3(BJ)": 2.04}, "band_edges_from_the_vacuum_eV": {"r²SCAN+rVV10": {"highest_filled": -5.65, "lowest_empty": -3.93}, "HSE06-D3(BJ)": {"highest_filled": -5.81, "lowest_empty": -3.77}}, "dipole_e_Å": -0.22}, {"state": "the arriving gas", "is": "a molecule of HF", "lengths_Å": {"F63–H64": 0.92}, "stiff_vibrations_per_cm": [4055], "bonded_neighbours_Å": {"F63": "H64 0.92", "H64": "F63 0.92"}, "bader_charges_e": {"F63": -0.77, "H64": 0.77}, "homo_lumo_gap_eV": {"r²SCAN+rVV10": 9.72, "HSE06-D3(BJ)": 10.73}}, {"state": "the adsorbed complex", "is": "a minimum off the path, the lowest that was found with the gas whole, which may lie at another site", "energy_eV": -1.2, "lengths_Å": {"F63–H64": 1.15, "F63–In51": 2.2, "H64–F61": 1.15}, "stiff_vibrations_per_cm": [1302, 2191], "bonded_neighbours_Å": {"In51": "F63 2.20, As45 2.61, As57 2.62, As55 2.65", "F61": "H64 1.15, In49 2.20", "F63": "H64 1.15, In51 2.20", "H64": "F63 1.15, F61 1.15"}, "bader_charges_e": {"In51": 0.99, "F61": -0.79, "F63": -0.79, "H64": 0.75, "sum over the atoms from the gas": -0.04}, "gap_eV": {"r²SCAN+rVV10": 1.73, "HSE06-D3(BJ)": 2.06}, "dipole_e_Å": -0.12, "other_bonds_since_the_reactants": "In51–F63 and F61–H64 formed"}, {"state": "the path's start", "is": "a minimum", "energy_eV": -0.22, "lengths_Å": {"As55–H64": 2.17, "F63–H64": 0.98, "In49–F63": 2.34, "In49–As55": 3.36}, "other_bonds_since_the_reactants": "In53–F61 formed"}, {"state": "the saddle", "is": "a saddle", "energy_eV": -0.03, "lengths_Å": {"As55–H64": 1.62, "F63–H64": 1.4, "In49–F63": 2.08, "In49–As55": 3.73}, "angles_deg": {"F63–H64–As55": 174, "In49–As55–H64": 35}, "stiff_vibrations_per_cm": [2213], "bonded_neighbours_Å": {"In49": "F63 2.08, F61 2.16, As59 2.56, As43 2.62", "As55": "H62 1.51, H64 1.62, In51 2.62, In40 2.69", "F63": "In49 2.08", "H64": "As55 1.62"}, "bader_charges_e": {"In49": 1.23, "As55": -0.14, "F63": -0.72, "H64": 0.2, "sum over the atoms from the gas": -0.52}, "gap_eV": {"r²SCAN+rVV10": 1.7, "HSE06-D3(BJ)": 2.03}, "dipole_e_Å": -0.2, "other_bonds_since_the_reactants": "In53–F61 formed"}, {"state": "the path's end", "is": "a minimum", "energy_eV": -0.06, "lengths_Å": {"As55–H64": 1.53, "F63–H64": 1.81, "In49–F63": 2.01, "In49–As55": 3.86}, "stiff_vibrations_per_cm": [1989, 2227], "bonded_neighbours_Å": {"In49": "F63 2.01, F61 2.17, As59 2.57, As43 2.64", "As55": "H62 1.51, H64 1.53, In51 2.64, In40 2.70", "F63": "In49 2.01", "H64": "As55 1.53"}, "bader_charges_e": {"In49": 1.27, "As55": 0.06, "F63": -0.74, "H64": -0.05, "sum over the atoms from the gas": -0.79}, "gap_eV": {"r²SCAN+rVV10": 1.7, "HSE06-D3(BJ)": 2.03}, "dipole_e_Å": -0.25, "other_bonds_since_the_reactants": "In53–F61 formed"}]}, "structures": {"about": "Positions in Å of the reacting groups and the atoms that hold them, with the vacuum along +z. The minima and saddles are r²SCAN+rVV10's. The slab is periodic in its plane, so two bonded atoms may be printed a cell apart.", "the path's start": "In40 6.46 3.00 12.70; As43 4.26 -1.56 12.73; In49 3.41 -0.05 14.66; In51 8.83 0.37 14.43; As55 6.45 1.38 14.84; As59 2.09 2.07 15.14; F61 1.70 -1.08 15.49; H62 6.87 2.46 15.83; F63 4.79 -0.71 16.42; H64 5.50 -0.11 16.11", "the saddle": "In40 6.44 3.09 12.63; As43 4.25 -1.55 12.75; In49 3.42 -0.14 14.80; In51 8.99 0.29 14.42; As55 6.73 1.56 14.83; As59 2.15 2.05 15.12; F61 1.65 -1.10 15.58; H62 7.13 2.56 15.89; F63 4.92 -0.41 16.21; H64 5.76 0.54 15.64", "the path's end": "In40 6.43 3.14 12.58; As43 4.24 -1.54 12.77; In49 3.46 -0.19 14.90; In51 9.05 0.23 14.42; As55 6.84 1.64 14.80; As59 2.19 2.02 15.14; F61 1.62 -1.12 15.60; H62 7.21 2.62 15.88; F63 4.89 -0.59 16.26; H64 5.85 0.77 15.55"}, "notes_on_the_results": {"doubts": ["The path's start lies 0.98 eV above the adsorbed complex. No path up to it was converged, so a higher saddle may lie there.", "By the path's start F61 has already moved by over 1 Å, with In53–F61 formed. No saddle was located for that, and one may lie higher."]}, "run_times": ["search for the lowest product with the learned potential PET-MAD and D3(BJ), 2 runs (62 to 64 atoms): 126 to 136 s each on 16 vCPUs (AMD EPYC, Intel Xeon).", "r²SCAN+rVV10 relaxation in VASP, with the learned potential PET-MAD choosing the steps, 6 runs (60 to 64 atoms): 653 to 2,713 s each on 32 vCPUs (AMD EPYC, Intel Xeon).", "r²SCAN+rVV10 single point in VASP, after a rough start in RPBE, 10 runs (60 to 64 atoms): 464 to 2,915 s each on 32 vCPUs (AMD EPYC, Intel Xeon).", "r²SCAN+rVV10 relaxation of a molecule in VASP, with the learned potential PET-MAD choosing the steps (2 atoms): 112 s on 8 vCPUs (AMD EPYC).", "r²SCAN+rVV10 single point of a molecule in VASP, after a rough start in RPBE (2 atoms): 94 s on 8 vCPUs (AMD EPYC).", "relaxations with the learned potential PET-MAD and D3(BJ) (62 atoms): 35 s on 8 vCPUs (Intel Xeon).", "search for the step's paths with the learned potential PET-MAD and D3(BJ) (64 atoms): 1,520 s on 16 vCPUs (AMD EPYC).", "starts for a second search with the learned potential PET-MAD and D3(BJ) (64 atoms): 91 s on 8 vCPUs (Intel Xeon).", "searches for saddles and their ends with a learned potential, and not DFT (64 atoms): 201 s on one shared H100.", "single points on a second search's paths with the learned potential PET-MAD and D3(BJ) (64 atoms): 39 s on 4 vCPUs (Intel Xeon).", "r²SCAN+rVV10 search for saddles and their ends in VASP, with the learned potential PET-MAD choosing the steps (64 atoms): 8,123 s on 32 vCPUs (AMD EPYC).", "r²SCAN+rVV10 relaxation in VASP, by BFGS steps (64 atoms): 5,351 s on 32 vCPUs (Intel Xeon).", "rev-vdW-DF2 single point in VASP, after a rough start in RPBE, 5 runs (62 to 64 atoms): 644 to 1,279 s each on 32 vCPUs (AMD EPYC).", "RPBE single point in VASP, after a rough start in RPBE, 5 runs (62 to 64 atoms): 535 to 1,099 s each on 32 vCPUs (AMD EPYC, Intel Xeon).", "HSE06-D3(BJ) single point in VASP, after a rough start in RPBE, 5 runs (62 to 64 atoms): 2,599 to 8,167 s each on 32 vCPUs (AMD EPYC).", "rev-vdW-DF2 single point of a molecule in VASP, after a rough start in RPBE (2 atoms): 34 s on 8 vCPUs (AMD EPYC).", "RPBE single point of a molecule in VASP, after a rough start in RPBE (2 atoms): 20 s on 8 vCPUs (AMD EPYC).", "HSE06-D3(BJ) single point of a molecule in VASP, after a rough start in RPBE (2 atoms): 30 s on 8 vCPUs (AMD EPYC).", "r²SCAN+rVV10 force constants by finite differences in VASP, 4 runs (62 to 64 atoms): 9,317 to 17,958 s each on 32 vCPUs (AMD EPYC, Intel Xeon).", "r²SCAN+rVV10 force constants by finite differences in VASP (2 atoms): 263 s on 8 vCPUs (AMD EPYC)."]}